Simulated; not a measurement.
{"formula": "PtS2", "space_group": "P6_3mc", "property": "effective masses", "method": {"name": "r²SCAN+rVV10 without spin–orbit coupling or phonons, as the bare bands' conductivity masses, averaged over each edge's carriers at 300 K", "program": "The DFT code and BoltzTraP2 26.3.1", "known_error": "In our tests against HSE06 with spin–orbit coupling, r²SCAN's mean masses were 8% off for the electrons of 12 semiconductors and 13% off for the holes of nine, which were mostly too light."}, "notes": ["A carrier's mass is the harmonic mean over directions.", "The distance to the next band is the least at one k-point, among the states within 0.1 eV of the edge.", "Spin–orbit coupling on its heavy atoms can change the masses markedly.", "Coordinates of k are in the reciprocal axes of the conventional cell."], "caution": "The crystal's structure or ground state is in some doubt; see the notes after the results.", "values": {"electron_mass_mₑ": 0.35, "electron_masses_by_direction_mₑ": {"in the ab plane": 0.33, "along c": 0.41}, "electron_density_of_states_mass_mₑ": 1.2, "effective_density_of_conduction_states_at_300_K_per_cm3": 3.1e+19, "conduction_bottom_at": "near k = (0.26, 0, 0)", "distance_to_the_next_conduction_band_eV": 0.8, "hole_mass_mₑ": 1.9, "hole_masses_by_direction_mₑ": {"in the ab plane": 1.8, "along c": 2.4}, "hole_density_of_states_mass_mₑ": 8.1, "effective_density_of_valence_states_at_300_K_per_cm3": 5.8e+20, "valence_top_at": "near k = (0.09, 0, 0)", "distance_to_the_next_valence_band_eV": 0.0}, "structure": {"cell": {"a": 3.538, "c": 10.69}, "sites": [["Pt", "2b", "1/3", "2/3", 0], ["S", "2a", 0, 0, 0.1159], ["S", "2b", "1/3", "2/3", 0.3845]], "relaxed_in": "r²SCAN+rVV10", "starting_structure": "a calculated one from the Open Quantum Materials Database"}, "ground_state": {"method": "r²SCAN+rVV10", "program": "dft", "energy_above_hull_meV_per_atom": 0, "magnetic_order": "none"}, "notes_on_the_results": {"notes": ["The remaining notes are on the crystal's structure and ground state.", "At its size, the gap in r²SCAN+rVV10 is typically 20 to 40% too narrow, by our tests, and can be under half the real one."]}, "run_times": {"this_property": ["r²SCAN+rVV10 single point with band energies, 3 runs (6 atoms, 147 k-points): from 6 s (bands at 2 k-points) to 15 s (bands at 176 k-points) on 4 vCPUs (AMD EPYC), summing to 30 s.", "r²SCAN+rVV10 single point with band energies, 4 runs (6 atoms, 147 k-points): from 8 s to 12 s (both of those: bands at 320 k-points) on 16 vCPUs (AMD EPYC), summing to 38 s.", "BoltzTraP2, band interpolation and Boltzmann transport (6 atoms, 4 bands, 665 irreducible k-points): 44 s on 4 vCPUs (Intel Xeon).", "Together these used 15 vCPU-minutes."]}}